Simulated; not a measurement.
{"formula": "LaNiO3", "space_group": "R-3c", "property": "magnetic ground state among collinear orders", "method": {"name": "r²SCAN", "program": "dft", "known_error": "On oxides and halides that come out as metals without a U in our tests, it told rightly whether a magnet has a net moment or is an antiferromagnet in 25 of 44, and gave moments to 32 of 38 that have no magnetic order."}, "notes": ["The moments are spins alone, and a site's is that within a sphere whose radius is about 0.4 of its atom's shortest bond.", "The polarisation is averaged over about 0.1 eV.", "Without a U, r²SCAN can turn an insulating oxide or halide with moments into a metal.", "r²SCAN can give a metal moments that are too large, or that the real one lacks, and can choose the wrong order."], "caution": "Some of these results are doubtful; see the notes after them.", "structure": {"cell": {"a": 5.461, "c": 13.084}, "sites": [["La", "6a", 0, 0, 0.25], ["Ni", "6b", 0, 0, 0], ["O", "18e", 0.4471, 0, 0.25]], "relaxed_in": "r²SCAN", "starting_structure": "a measured one from the Crystallography Open Database"}, "values": {"magnetic_order": "ferromagnetic", "kind_of_order_is_decided_in_this_method": true, "net_moment_μB_per_formula_unit": 1.0, "magnetisation_T": 0.21, "site_moments_μB": {"Ni": 0.98}, "spin_polarisation_at_fermi_level_percent": 100, "whole_band_gap_of_the_insulating_spin_eV": 1.22, "list_of_orders": [{"order": "parallel spins", "energy_meV_per_magnetic_atom": 0}, {"order": "spins opposed in 1/6 of the Ni–Ni pairs at 3.83 Å and 1/3 at 5.38 Å", "energy_meV_per_magnetic_atom": 15.8}, {"order": "spins opposed in half of the Ni–Ni pairs at 3.83 Å and 1/3 at 5.38 Å", "energy_meV_per_magnetic_atom": 50}, {"order": "spins opposed in half of the Ni–Ni pairs at 3.83 Å and all at 5.38 Å", "energy_meV_per_magnetic_atom": 54}, {"order": "spins opposed in all of the Ni–Ni pairs at 3.83 Å and none at 5.38 Å (0.2 μB on Ni)", "energy_meV_per_magnetic_atom": 205}]}, "measured": ["Measurements find no magnetic order, down to 4 K, by beta-detected NMR, on a single crystal (Karner et al., arXiv:1906.07878, 2019)."], "ground_state": {"method": "r²SCAN", "program": "dft", "energy_above_hull_meV_per_atom": 0}, "notes_on_the_results": {"notes": ["By their coarse meshes of k-points, the list's energies can be several meV off.", "The pairs that O bridges at over 140° are Ni–O–Ni at 3.83 Å (163°).", "This is the lowest state found from eight collinear starts. The list's distances and energies, per Ni, are from rougher runs with fewer k-points, on the structure relaxed from parallel spins. With the two compared states relaxed and with the full k-points, the best other state lies 12.6 meV per Ni higher. The best other state turns over less often than the simplest orders do, as with two layers up and two down. Against parallel spins, one of the simplest lies at +64 meV per Ni with the full k-points, and any that had only a rougher run may lie lower. The list leaves out further states, from +65 up.", "The Ni ions lie on a symmetry axis and, by a rough count from the net moment, may have their d level partly filled, and no run started from a Jahn–Teller distortion that alternates from ion to ion. So r²SCAN could have missed a gap that needs such a distortion, or an order of the orbitals or charges.", "It is a half-metal, with its gap in the minority spin."]}}